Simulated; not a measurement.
{"formula": "Al2VO(BO3)2", "space_group": "R32", "property": "electronic permittivity and Born charges", "method": {"name": "HSE06 perturbation theory, with the ions held, on the structure from r²SCAN+U (U = 1 eV on V), in its magnetic order and averaged over that order's domains", "program": "dft", "known_error": "In our tests of HSE06 on 15 magnetic insulators, beside four in which it gave no value or didn't finish, the electronic permittivity was typically 6% from the measured one, and no crystal's mean error was much over 10%, except in two compounds of Eu, whose values were 20 and 51% too high."}, "notes": ["The indices and the reflectance, at normal incidence, hold well below the gap and above the vibrations, and the polarisability is by Clausius and Mossotti's relation. A single permittivity is a mean over directions, and the single index and the reflectance follow from the mean electronic permittivity. The principal indices are listed lowest first, and the birefringence is their spread.", "Tensors have x along a and y in the plane of a and b, and a Born tensor is that of the atom at its site's listed position, with a row for each direction of the field. An element's sites are numbered in the structure's order.", "The structure's stability wasn't tested in HSE06.", "The remaining notes are on the crystal's structure and ground state.", "In our tests on oxides, the gap in r²SCAN with a U missed measured ones by 0.5 eV on average, and was about as often too wide as too narrow.", "r²SCAN+U can choose the wrong magnetic order, or give one to a crystal that really has none."], "values": {"electronic_permittivity": 2.57, "refractive_index": 1.6, "principal_refractive_indices": [1.531, 1.636, 1.636], "birefringence": 0.105, "reflectance_below_the_gap": 0.054, "electronic_polarisability_Å3_per_formula_unit": 11.8, "electronic_permittivity_tensor": [[2.68, 0, 0], [0, 2.68, 0], [0, 0, 2.34]], "born_charges_e": [{"site": "Al", "mean": 2.77, "tensor": [[2.69, -0.11, 0], [0.11, 2.69, 0], [0, 0, 2.95]]}, {"site": "V", "mean": 2.07, "tensor": [[2.11, 0, 0], [0, 2.11, 0], [0, 0, 1.99]]}, {"site": "B", "mean": 2.12, "tensor": [[2.84, -0.06, 0], [0.06, 2.84, 0], [0, 0, 0.68]]}, {"site": "O1", "mean": -1.76, "tensor": [[-1.23, 0, 0], [0, -1.23, 0], [0, 0, -2.81]]}, {"site": "O2", "mean": -1.68, "tensor": [[-1.89, 0.38, 0.25], [0.41, -2.09, 0.23], [0.27, 0.11, -1.07]]}]}, "structure": {"cell": {"a": 4.676, "c": 22.91}, "sites": [["Al", "6c", 0, 0, 0.4269], ["V", "3a", 0, 0, 0], ["B", "6c", 0, 0, 0.2704], ["O", "3b", 0, 0, 0.5], ["O", "18f", 0.0063, 0.7102, 0.2713]], "relaxed_in": "r²SCAN+U (U = 1 eV on V)", "starting_structure": "a calculated one from the Open Quantum Materials Database"}, "ground_state": {"method": "r²SCAN+U", "program": "dft", "energy_above_hull_meV_per_atom": 89, "magnetic_order": "antiferromagnetic"}, "run_times": {"this_property": ["HSE06 single point (24 atoms, 16 k-points, spin-polarised): 26 s on 16 vCPUs (Intel Xeon).", "HSE06 DFPT permittivity and Born charges with their ground state (24 atoms, 16 k-points, further k-points of its own for the field's response, spin-polarised): 5.1 min on 32 vCPUs (Intel Xeon).", "Together these used 2.9 vCPU-hours."]}}